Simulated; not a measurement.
{"formula": "Sc3InS6", "space_group": "R3", "property": "surface energy and band edges", "of": {"face": "(0 0 0 1)", "terminations": ["In, with 3 S at 1.10 Å beneath it as cut", "Sc, with 3 S at 1.22 Å, Sc at 2.43 Å and Sc at 2.85 Å beneath it as cut"]}, "method": {"name": "r²SCAN on a slab", "program": "dft"}, "notes": ["The cut breaks 8.2 In–S (2.73 Å) and 8.2 Sc–S (2.62 Å) bonds per nm², for the two new faces together.", "The slab's two sides differ, so its energy and stress are their means, and any pair of numbers is in the order of the terminations.", "The slab is bare and stoichiometric. A learned potential (PET-OMat) chose its cut.", "The remaining notes are on the crystal's structure and ground state.", "The gap in r²SCAN is typically 20 to 30% too narrow, by our tests."], "caution": "Some of these results are doubtful; see the notes after them.", "values": {"mean_surface_energy_J_per_m2": null, "ionisation_energy_eV": null, "electron_affinity_eV": null}, "structure": {"cell": {"a": 6.495, "c": 17.626}, "sites": [["Sc", "3a", 0, 0, 0], ["Sc", "3a", 0, 0, 0.1958], ["Sc", "3a", 0, 0, 0.5049], ["In", "3a", 0, 0, 0.7017], ["S", "9b", 0.0015, 0.69, 0.5972], ["S", "9b", 0.0107, 0.3102, 0.0975]], "relaxed_in": "r²SCAN", "starting_structure": "a calculated one from the Alexandria database", "slab": {"atoms": 40, "thickness_A": 23.5, "surface_cell": {"a": 6.5, "b": 6.5, "gamma": 120.0}}}, "ground_state": {"method": "r²SCAN", "program": "dft", "energy_above_hull_meV_per_atom": 45, "magnetic_order": "none"}, "notes_on_the_results": {"notes": ["As cut, the slab has an electric field inside, from a polar cut or from charge that passes between its sides, and it wasn't relaxed. Another termination of this face needn't have one. Such a field tilts a slab's levels, and makes its energy depend on its thickness. So its figures are unreliable, and none is given as a value."], "on_the_method": {"known_error": "None applies, since it gives no value."}}, "run_times": {"this_property": ["The learned potential PET-OMat, first guess at the structure, which DFT may not use (10 atoms): 7 s on 4 vCPUs (Intel Xeon).", "The learned potential PET-OMat, screening and relaxations of candidate slabs (at most 128 atoms, 14 faces): 5.1 min on 16 vCPUs (AMD EPYC).", "r²SCAN single point, 5 runs: from 11 s (40 atoms, 16 k-points, cell with vacuum) to 74 s (40 atoms, 81 k-points, cell with vacuum) on 16 vCPUs, summing to 3.4 min.", "r²SCAN single point (10 atoms, 80 k-points): 12 s on 4 vCPUs (Intel Xeon Gold 6455B).", "r²SCAN single point with band energies (10 atoms, 50 k-points, bands at 1 k-point): 8 s on 4 vCPUs (Intel Xeon).", "HSE06 single point with band energies (10 atoms, 50 k-points, bands at 2 k-points): 38 s on 16 vCPUs (Intel Xeon).", "Together these used 2.5 vCPU-hours.", "These runs were for 2 cuts of its faces together."]}}